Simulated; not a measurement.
{"subject": "Segregation of Cl in place of Ti to the metastable form of the coincidence interface of C54 TiSi2(001) with N-terminated wurtzite AlN(000-1)", "series": ["Guests in place of Ti at the metastable form of the coincidence interface of C54 TiSi2(001) with N-terminated wurtzite AlN(000-1), in which the guest changes", "Cl in place of Ti at the interfaces of TiSi2 (C54), in which the other material or the faces that meet changes"], "method": "Plane-wave PAW r²SCAN, at a cutoff of 510 eV, with no spin–orbit coupling, zero-point energy or entropy. The periodic cell has 153 sites and one guest for every 0.79 nm² of the interface, 9.5 Å from its images. Its size is fixed, and its second interface, whose atoms are held, is 14.9 Å away across the TiSi2. The learned potential PET-MAD proposed forms at the interface from 43 starts. r²SCAN relaxed 7 of those forms, mostly the likeliest to be lowest. The perfect crystal, in a cell of 96 sites, was searched likewise. Throughout, the perfect crystal included, the guest replaces one Ti atom. It may prefer another sort of site, which isn't compared here. A guest beside a vacancy wasn't tried, and a large one may lie lower there. Nor was it tried on the sites of the AlN or inside that, where it may lie lower. Relaxations ran to 0.015 eV/Å, looser than the program's default, on 6 k-points with a Gaussian smearing of 0.25 eV. Each energy is a single point on 31 k-points, at a smearing of 0.15 eV, with a search for lower electronic states, extrapolated to no smearing. In those the program solves a few k-points and interpolates to the rest, which isn't its default, and the search's trials take a coarser mesh. The other cells' meshes are about as dense. The other methods are such single points on r²SCAN's lowest structures, scaled to their own volume of TiSi2: PBEsol (480 eV, lengths × 0.996) and RPBE (480 eV, lengths × 1.0114). Neighbours are an element's atoms up to 1.25 times as far as its nearest. A segregation energy is a form's energy less that of the guest's lowest form in the perfect crystal, so a negative one means that the interface binds it. Whether the guest would dissolve or precipitate isn't tested.", "known_errors": "In our tests on 6 cases at interfaces, twice the area moved the lowest segregation energy by 0.04 eV on average (8% of the mean size, and at most 0.11 eV), and the change in the work of separation by 0.07 eV on average (8% of the mean size, and at most 0.18 eV). Harder searches on other potentials found a form over 0.05 eV lower, in the bulk or at the interface, in none of 20 random cases, and on the faces in 4 of 20. None of those tests had a compound wire or SiO2. ", "lab_check": "Too few measurements could be compared to pass or fail our segregation energies at interfaces. Against the only one, a loosely measured enthalpy at Al's interface with Al₂O₃, r²SCAN bound the guest too weakly, by 57% of the measured size.", "clean_interface": {"method": "r²SCAN", "surface_cells_of_wire_and_partner": [4, 9], "angle_between_their_shortest_lattice_vectors_deg": 0.1, "wire_strain_percent": 0, "partner_principal_strains_percent": [2.5, 1.9], "wire_thickness_A": 14.9, "partner_thickness_A": 10.2, "wire_atoms_in_a_full_layer": 12, "wire_atoms_added_at_the_interface": -3, "wires_outer_layers": [{"atoms": 9, "spacing_from_the_partners_first_layer_A": 1.87}], "pairs_across_the_interface": {"Si-Al": {"shortest_A": 2.66, "within_2.78_A": {"pairs_per_nm2": 3.8, "mean_A": 2.71}}, "Si-N": {"shortest_A": 1.8, "within_2.18_A": {"pairs_per_nm2": 7.6, "mean_A": 1.87}}, "Ti-Al": {"shortest_A": 2.87, "within_3.37_A": {"pairs_per_nm2": 10.2, "mean_A": 3.08}}, "Ti-N": {"shortest_A": 2.07, "within_2.77_A": {"pairs_per_nm2": 3.8, "mean_A": 2.09}}}, "work_of_separation_J_m2": 3.41, "parted_face": "The faces keep the interface's own arrangement or number of atoms, so they aren't both perfect.", "work_of_adhesion_against_a_perfect_face_J_m2": 3.21, "work_of_parting_one_layer_within_the_wire_J_m2": 2.77, "found_by": "learned potentials' searches over translations and the number of the wire's formula units, with the lowest forms relaxed in r²SCAN. The orientation and termination were chosen, and the interface was kept sharp."}, "doubts": ["Some of these results are doubtful; see the notes after them."], "in_the_perfect_crystal": [{"form": "in place of Ti", "r²SCAN": {"site_without_the_guest": {"neighbours": "10 Si at a mean 2.67 Å and 4 Ti at a mean 3.19 Å", "Voronoi_volume_A3": 14.0}, "guest_off_that_site_A": 1.08, "guest_to_neighbours_A": {"Si": [2.23, 2.23], "Ti": [2.61, 2.61]}, "guest_Voronoi_volume_A3": 16.1, "largest_move_of_the_host_A": 0.53, "guest_Bader_charge_e": -0.97}}], "at_the_interface": [{"form": "in place of Ti, 1.1 Å from the plane", "such_places_per_nm2": 1.27, "r²SCAN": {"site_without_the_guest": {"neighbours": "1 N at a mean 2.07 Å, 5 Si at a mean 2.62 Å and 3 Ti at a mean 3.02 Å", "Voronoi_volume_A3": 15.4}, "guest_off_that_site_A": 0.97, "guest_to_neighbours_A": {"Ti": [2.47, 2.69], "Si": [2.5, 2.91, 3.04], "N": [2.72, 3.07], "Al": [2.87, 3.27]}, "guest_Voronoi_volume_A3": 19.8, "largest_move_of_the_host_A": 1.15, "guest_Bader_charge_e": -0.76, "segregation_energy_eV": -4.25}}, {"form": "off its site, 0.9 Å from the plane, with one Ti site left empty 1.8 Å away", "such_places_per_nm2": 1.27, "r²SCAN": {"site_without_the_guest": {"neighbours": "1 N at a mean 2.11 Å, 5 Si at a mean 2.59 Å, 1 Ti at a mean 2.74 Å and 3 Al at a mean 3.18 Å", "Voronoi_volume_A3": 15.4}, "guest_off_that_site_A": 1.79, "guest_to_neighbours_A": {"Ti": [2.32, 2.4], "Si": [2.39], "N": [2.67, 2.94, 3.08], "Al": [2.91, 2.99, 3.54]}, "guest_Voronoi_volume_A3": 17.7, "largest_move_of_the_host_A": 0.6, "guest_Bader_charge_e": -0.79, "segregation_energy_eV": -4.13}}, {"form": "off its site, 1.0 Å from the plane, with one Ti site (the tightest) left empty 1.7 Å away", "such_places_per_nm2": 1.27, "r²SCAN": {"site_without_the_guest": {"neighbours": "1 N at a mean 2.08 Å, 6 Si at a mean 2.64 Å and 3 Ti at a mean 2.99 Å", "Voronoi_volume_A3": 14.1}, "guest_off_that_site_A": 1.69, "guest_to_neighbours_A": {"Ti": [2.3, 2.44], "Al": [2.76, 3.29], "N": [2.78, 2.83, 3.18], "Si": [3.07, 3.13, 3.24, 3.27, 3.57, 3.68]}, "guest_Voronoi_volume_A3": 20.0, "largest_move_of_the_host_A": 1.56, "guest_Bader_charge_e": -0.75, "segregation_energy_eV": -3.98}}, {"form": "in place of Ti, 1.6 Å from the plane (the roomiest site)", "such_places_per_nm2": 1.27, "r²SCAN": {"site_without_the_guest": {"neighbours": "10 Si at a mean 2.81 Å and 4 Ti at a mean 3.05 Å", "Voronoi_volume_A3": 15.8}, "guest_off_that_site_A": 1.49, "guest_to_neighbours_A": {"Ti": [2.32, 2.32], "Si": [2.38, 2.84], "N": [3.01, 3.22, 3.33]}, "guest_Voronoi_volume_A3": 18.3, "largest_move_of_the_host_A": 0.51, "guest_Bader_charge_e": -0.79, "segregation_energy_eV": -3.33}}, {"form": "off its site, 1.6 Å from the plane, with one Ti site left empty 1.6 Å away", "such_places_per_nm2": 1.27, "r²SCAN": {"site_without_the_guest": {"neighbours": "10 Si at a mean 2.72 Å and 3 Ti at a mean 3.10 Å", "Voronoi_volume_A3": 14.7}, "guest_off_that_site_A": 1.57, "guest_to_neighbours_A": {"Si": [2.29, 2.7], "Ti": [2.29], "N": [2.95, 3.17, 3.37], "Al": [3.02]}, "guest_Voronoi_volume_A3": 18.8, "largest_move_of_the_host_A": 0.63, "guest_Bader_charge_e": -0.81, "segregation_energy_eV": -3.28}}, {"form": "in place of Ti, 1.6 Å from the plane", "such_places_per_nm2": 1.27, "r²SCAN": {"site_without_the_guest": {"neighbours": "11 Si at a mean 2.74 Å and 2 Ti at a mean 3.33 Å", "Voronoi_volume_A3": 15.4}, "guest_off_that_site_A": 1.31, "guest_to_neighbours_A": {"Si": [2.23, 2.51], "N": [2.93, 3.03, 3.48], "Al": [3.0]}, "guest_Voronoi_volume_A3": 20.2, "largest_move_of_the_host_A": 0.98, "guest_Bader_charge_e": -0.82, "segregation_energy_eV": -2.94}}], "lowest_form": {"segregation_energy_eV": {"r²SCAN": -4.25, "PBEsol": -4.1, "RPBE": -4.09}, "agreement": "The methods agree on the sign. In r²SCAN, PBEsol and RPBE the interface binds the guest. They span 0.16 eV, or 4% of the largest."}, "cohesion": {"method": "The cell is parted between its two materials by 13 Å of vacuum, with a dipole correction, and relaxed. The change in the work of separation is the guest's energy on the faces less that in its lowest form at the interface (Rice and Wang's measure), so a positive one strengthens it and a negative one embrittles it. This is ideal brittle parting, with no plasticity, and it matters only as far as the guest gathers there. r²SCAN relaxed 4 of the potential's forms on the faces. The two materials stay joined at the cell's second interface.", "lab_check": "This sort missed its lab check, of the sign of a guest's effect on adhesion. With the guest in the lowest form that counted on either face, r²SCAN (in some cases r²SCAN+rVV10) had the right sign in 12 of 13 cases where it lowers a measured adhesion, and in 6 of 11 where it raises one (3 of 11 before we found values on oxides' faces unsound, and stopped counting them). With the guest kept on the wire's face those were 9 of 13 and 9 of 11. Most of the measurements are loose, and a bare face can be far more reactive than a real one.", "doubts": ["Some of these results are doubtful; see the notes after them."], "with_the_guest_on_the_face_of_the_wire": {"form": "1.0 Å beyond the outermost plane of the face of TiSi2, with one Ti site left empty 3.2 Å away", "r²SCAN": {"site_without_the_guest": {"neighbours": "6 Si at a mean 2.67 Å and 3 Ti at a mean 3.06 Å"}, "guest_off_that_site_A": 3.23, "guest_to_neighbours_A": {"Ti": [2.23]}, "largest_move_of_the_host_A": 2.31, "guest_Bader_charge_e": -0.65, "change_in_work_function_eV": 0.73, "segregation_energy_eV": -6.52}, "change_in_work_of_separation_eV_per_guest": {"r²SCAN": -2.27, "PBEsol": -1.96, "RPBE": -2.26}, "at_this_coverage": {"r²SCAN": {"J_m2": -0.46, "percent_of_the_clean_work": -13.6}}, "agreement": "The methods agree on the sign. In r²SCAN, PBEsol and RPBE it lowers the work of this parting, which may not be the easiest. They span 0.31 eV, or 14% of the largest."}, "with_the_guest_on_the_face_of_the_other_material": "No form there counted, so there's no value, though that parting may be the easier one.", "notes_on_the_results": {"doubts": ["A form on the faces that relaxed about 0.6 eV lower isn't counted, since in it the guest and another defect lie apart.", "A form that counts on the faces moves three or more of the host's atoms by over 0.6 Å in this narrow cell, so its energy may depend on the coverage. ", "In r²SCAN, PBEsol and RPBE, on the faces, the cell without the guest is magnetic, and the guest can change its moments.", "The clean TiSi2 parts more easily within itself, so this isn't where the joint would break, and its own atoms may also gain by staying on the other face.", "So its faces are metastable, and the value of a guest that disturbs them is unsure by up to about 0.4 eV."]}}, "structure": {"about": "The lowest form at the interface, relaxed in r²SCAN, in Å, from the guest outwards. The interface is normal to z.", "cell": [[9.515, 0.0, 0.0], [4.715, 8.265, 0.0], [0.858, 1.584, 25.104]], "atoms": "Cl 0.00 0.00 0.00; Ti -0.16 1.52 -1.94; Si 0.02 -1.32 -2.12; Ti -0.30 -2.68 0.03; N 0.84 0.05 2.59; Al -0.76 -0.88 2.63; Si -2.84 -0.60 0.16; Si 2.25 0.15 -2.05; N -2.40 -0.06 1.91; Si -2.53 0.33 -1.99; Al 0.84 1.88 2.53; Si -0.92 3.20 0.15; N -0.80 2.73 1.95; N -0.72 -2.67 2.09; Al 2.39 -0.91 2.63; Al -2.38 1.79 2.51; Si 2.28 -3.21 0.36; Si 2.20 2.66 -1.95; Ti 2.32 -2.51 -2.04; Ti -2.45 -2.57 -1.86; N 2.43 2.86 1.84; Si -2.49 2.84 -1.86; N 2.41 -2.78 2.13; Si 4.26 -0.12 0.16; Ti -1.32 -0.53 -4.09; Si 1.09 0.83 -4.13; N 3.94 0.03 1.98; Si -0.08 -3.99 -2.06; Si 2.95 3.42 0.12; Al 0.79 -3.66 2.65; N -0.83 -0.91 4.53; Si 1.09 -1.97 -4.20; Al 0.84 0.06 4.76; Al -3.99 -0.94 2.59; Si -1.39 2.20 -4.10; N 0.85 2.00 4.46; Al -2.33 -3.57 2.54; Al 3.94 1.86 2.54; Ti 4.63 1.56 -1.77; Ti -4.55 -2.61 0.05; N 2.51 -0.94 4.53; N -3.99 -2.76 2.08; N -2.36 1.85 4.42; Si -4.81 -1.20 -2.06; Si -1.30 -3.29 -4.08; Ti 3.45 -0.58 -4.15; Ti 1.06 3.54 -4.10; Al -2.35 0.04 5.04; Si -3.71 0.86 -4.08; Si 3.42 2.15 -4.06; Al -0.75 -2.72 5.06; Al -0.76 2.77 5.03; Si -3.67 -1.96 -4.08; N 0.84 -3.66 4.52; N -3.93 -0.88 4.47; N -2.31 -3.64 4.45; Si 5.39 3.12 0.23; Al 2.43 -2.74 5.05; N 3.98 1.88 4.43; Al 2.42 2.83 5.05; Ti 1.03 -0.56 -6.28; Si -1.32 0.84 -6.24; Al 4.02 0.05 5.03; N 5.55 2.74 2.02; Si -4.82 -3.96 -2.03; Si -1.37 -1.95 -6.22; Si 0.96 2.17 -6.24; N 0.86 0.07 6.81; Al -3.90 -2.73 5.00; Al -5.51 -3.70 2.64; Si 3.43 0.83 -6.24; Si 1.07 -3.33 -6.27; Ti -3.73 -0.57 -6.21; N -2.31 0.07 6.92; Ti -1.37 3.56 -6.27; Si 3.39 -1.97 -6.27; N -0.75 2.78 6.92; Al -0.70 -0.85 7.41; N -0.71 -2.72 6.97; Al 0.85 1.86 7.44; Al 2.43 -0.85 7.36; N 2.44 -2.72 6.93; N 2.45 2.82 6.97; Ti 3.38 3.57 -6.20; Si -3.69 -3.30 -6.23; Ti 5.83 3.57 -4.13; N -5.50 -3.67 4.51; N 4.04 0.08 6.91; Al 5.58 2.77 5.04; Si -6.01 -3.32 -4.14; Al -2.32 1.88 7.50; N -3.87 -2.71 6.90; Si -0.24 0.08 -8.38; Al 0.88 -3.63 7.53; Al -3.89 -0.87 7.41; Al -2.29 -3.62 7.53; Si 5.74 2.17 -6.23; Ti 2.18 1.46 -8.35; Al 4.03 1.88 7.54; Ti -0.19 -2.65 -8.36; Si 2.23 -1.32 -8.41; Si -2.53 -1.27 -8.36; Ti -2.59 1.48 -8.37; Si -0.17 2.88 -8.41; N 5.60 2.80 6.96; N -0.69 -0.84 9.34; Si 4.53 0.03 -8.32; Si 2.16 -4.05 -8.42; N 0.87 1.89 9.36; N 2.47 -0.84 9.25; Si -2.59 -4.06 -8.35; N -2.29 1.89 9.40; Al -5.46 -3.64 7.41; Al 0.91 0.05 9.88; Si 4.57 2.89 -8.32; N -3.86 -0.86 9.27; Ti -4.93 -2.68 -8.39; Al -2.30 0.03 9.92; Al -0.70 2.85 9.93; Al -0.69 -2.64 10.01; N -0.72 4.64 9.27; N 4.04 1.88 9.49; Al 2.58 -2.63 9.90; Si -0.19 -1.28 -10.51; Ti -0.27 1.46 -10.53; Si 2.10 0.06 -10.47; Al 2.42 2.80 10.03; Al 4.06 -0.05 9.90; Si -2.68 0.07 -10.48; N 2.44 4.66 9.48; Al -3.94 -2.64 9.92; Si 2.12 2.85 -10.47; Ti -2.61 -2.67 -10.51; Ti 2.15 -2.68 -10.63; Si -2.58 2.85 -10.52; Si -0.25 -4.07 -10.46; Ti 4.51 1.46 -10.37; Si -4.95 -1.28 -10.52; Al 5.65 2.82 10.06; N 5.63 4.67 9.47; Si -5.04 -4.07 -10.57; Si 1.58 -0.42 12.39; Ti -0.64 0.95 12.53; Si -0.60 -1.95 12.50; Si -2.93 -0.39 12.39; Si 1.90 2.40 12.50; Si -0.71 3.59 12.38; Ti 1.74 -3.21 12.52; Si 3.32 2.08 -12.47; Si -3.11 2.38 12.53; Ti -2.92 -3.23 12.47; Ti 4.13 0.99 12.51; Si -5.40 -1.78 12.10"}, "notes_on_the_results": {"doubts": ["The clean interface is only metastable. "]}, "run_times": ["relaxations with the learned potential PET-MAD, which propose the guest's sites, 3 runs (96 to 153 atoms): 218 to 347 s each on 16 vCPUs (AMD EPYC).", "r²SCAN relaxation, 26 runs (96 to 153 atoms): 71 to 1,259 s each on 8 vCPUs (AMD EPYC, Intel Xeon).", "r²SCAN single point, with a search for lower electronic states, in the DFT code, 2 runs (96 atoms): 318 to 721 s each on 8 vCPUs (AMD EPYC, Intel Xeon).", "PBEsol stresses of the perfect crystal, for its lattice, in the DFT code (6 atoms): 76 s on 16 vCPUs (AMD EPYC).", "PBEsol single point, with a search for lower electronic states, in the DFT code, 2 runs (96 atoms): 182 to 323 s each on 8 vCPUs (AMD EPYC, Intel Xeon).", "RPBE stresses of the perfect crystal, for its lattice, in the DFT code (6 atoms): 59 s on 16 vCPUs (AMD EPYC).", "RPBE single point, with a search for lower electronic states, in the DFT code, 2 runs (96 atoms): 148 to 160 s each on 8 vCPUs (AMD EPYC).", "r²SCAN single point, with a search for lower electronic states, in the DFT code, 7 runs (153 atoms): 517 to 1,912 s each on 16 vCPUs (AMD EPYC, AMD EPYC 9755, Intel Xeon).", "PBEsol single point, with a search for lower electronic states, in the DFT code (153 atoms): 216 s on 16 vCPUs (AMD EPYC).", "PBEsol single point, with a search for lower electronic states, in the DFT code, 2 runs (153 atoms): 21 to 70 s each on one H200.", "RPBE single point, with a search for lower electronic states, in the DFT code (153 atoms): 511 s on 16 vCPUs (Intel Xeon).", "RPBE single point, with a search for lower electronic states, in the DFT code, 2 runs (153 atoms): 19 to 52 s each on one H200.", "r²SCAN relaxation (153 atoms): 28 s on one H200.", "r²SCAN relaxation, 8 runs (153 atoms): 549 to 3,301 s each on 16 vCPUs (AMD EPYC, Intel Xeon).", "r²SCAN single point, with a search for lower electronic states, in the DFT code (153 atoms): 115 s on one H200.", "r²SCAN single point, with a search for lower electronic states, in the DFT code (153 atoms): 123 s on one H100.", "PBEsol single point, with a search for lower electronic states, in the DFT code (153 atoms): 77 s on one H100.", "RPBE single point, with a search for lower electronic states, in the DFT code (153 atoms): 66 s on one H100."]}